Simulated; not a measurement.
{"step": "CH3CH2CH2CH3* → CH3CH2CH2CH2* + H*", "face": "θ-CuAl₂(001)", "about": "Part of a network of reactions for the thermal atomic layer deposition of CuAl2 on itself. The slab was cut from the crystal at rev-vdW-DF2's lattice (a = 6.044, c = 4.870 Å), and is 7.1 Å thick, with its lowest 55% of atoms held and Al outermost. In rev-vdW-DF2 it had the lowest surface energy of 29 endings of 9 low-index faces that aren't polar, each in its smallest cell, at chemical potentials midway between those of the film's equilibria with its two neighbouring solids. In rev-vdW-DF2's tests of this slab with Cl, CO and an adatom, a finer k-mesh than the energies' moved an energy of adsorption by up to 0.07 eV (5.8%), a wider cell (where the site was the same) by 0.02 eV (1.8%), and more held layers by 0.10 eV (8.0%), where the percentages are of those energies' mean size. The film is taken to be this form of the crystal, though it may grow in another, or be amorphous.", "method": "Plane-wave PAW DFT in our DFT code. rev-vdW-DF2 made the structures and vibrations, from starts that learned potentials proposed, and r²SCAN+rVV10, optB88-vdW and RPBE are single points on those structures. optB88-vdW is close kin to rev-vdW-DF2, so their agreement shows little, and RPBE has no dispersion, so it binds large fragments too weakly. A star marks what is adsorbed. Each fragment is alone in its cell on a clean face, where a film that grows is crowded and rough. Energies are electronic, with no zero-point energy unless they say so. The slab is Al64Cu24, with its lowest 48 atoms held, in a cell of 1.46 nm² by 27.5 Å, with a dipole correction. Its k-mesh is 3×3 for structures and 3×3 for energies, which are extrapolated from a Gaussian smearing of 0.2 eV. Each energy had a search for lower electronic states. rev-vdW-DF2's also tested for a magnet, and the other methods have spin only where it found one. Wavenumbers are with the slab held still, so by the reduced mass the stretch of a bond to one of its atoms is too low, by up to about half where that atom is much the lighter. Reactants and products are each at their lowest found, and apart, from runs that aren't among those timed here. Free molecules and solids were relaxed in rev-vdW-DF2 too, in cells and meshes of their own, and each method has one cutoff for them and the slab. Atoms count as bonded within 1.22 times the sum of their covalent radii plus 0.1 Å, and hollows of different stacking aren't told apart.", "search": "The learned potential PET-MAD began 18 scans and 40 guesses with the bonds half made, and refined the lowest, which it also tried at 24 other places. Another learned potential climbed from 32 copies of the lowest tops. DFT tried 4 of the lowest paths, and a lower one may exist. Moves between sites and conformers are taken to be faster than the step. One calculator jumped between all these structures, which is the likely cause of any warning on its trajectory's energy.", "known_errors": ["Against 15 barriers of small molecules on Ru, Rh, Ir and NiAl, derived from measurements (three are those of functionals that match molecular beams, one of them RPBE), the mean absolute error was 0.41 eV (46% of the mean size) in rev-vdW-DF2, 0.50 (55%) in r²SCAN+rVV10, 0.35 (39%) in optB88-vdW and 0.16 (18%) in RPBE. On average rev-vdW-DF2 put the 7 from the gas 0.56 eV (77%) too low, the 5 splittings on the surface 0.29 eV (31%) too low and the 3 recombinations 0.28 eV (22%) too high. In rev-vdW-DF2, 29 differences between them of over 0.2 eV (0.87 on average) were 58% off, and 86% had the right sign. So rev-vdW-DF2 missed our pass mark (0.2 eV and 25%, with differences under 50% off and 85% right in sign). RPBE met it. Trends between faces are barely tested. No measured case had a halogen, a precursor or a large ligand, or was on Mo or a silicide.", "A random 162 steps were searched again on PET-MAD alone, about three times as hard and from another seed. In rev-vdW-DF2 its top was over 0.1 eV lower (about 14% of a typical barrier) in 24, and that much higher in 11. Only 10 of the lower ones were converged saddles that lead to the products, and those were at most 0.5 eV lower.", "As a test of the program alone, VASP made r²SCAN+rVV10 single points on the same structures for 1099 steps of smaller fragments without spin. Its barriers differed from our DFT code's by a mean 0.004 eV (0.6% of their mean size), and by at most 0.03."], "outcome": "The top is a saddle that was converged on DFT's forces, with a negative curvature along its mode. DFT relaxations from its two sides gave the structures before and after it. Those could stop at 0.05 eV/Å, so either may be a shelf and no true minimum.", "top_above_the_reactants_eV": {"rev-vdW-DF2": 1.44, "r²SCAN+rVV10": 1.41, "optB88-vdW": 1.5, "RPBE": 1.65, "range": "0.24 eV, 16% of their mean size (0.09 eV without RPBE)"}, "top_above_the_free_molecule_eV": {"rev-vdW-DF2": 1.08, "r²SCAN+rVV10": 1.06, "optB88-vdW": 1.06, "RPBE": 1.8, "range": "0.74 eV, 59% of their mean size (0.02 eV without RPBE)", "signs": "agree"}, "reaction_energy_eV": {"rev-vdW-DF2": 0.3, "r²SCAN+rVV10": 0.39, "optB88-vdW": 0.22, "RPBE": 0.47, "range": "0.25 eV, 72% of their mean size (0.17 eV without RPBE)", "signs": "agree"}, "rates": {"about": "By transition-state theory, at kT/h over the highest in free energy of the top and the two sides, with no tunnelling, diffusion or count of equivalent paths. Where two fragments meet, a constant is per site, and is to be multiplied by both coverages. The adsorbate's atoms vibrate harmonically on a rigid slab, with imaginary modes and those under 50 cm⁻¹ raised to that, which understates the entropy of what is loosely bound.", "°C": [200, 300, 400], "forward": {"rev-vdW-DF2_zero_point_change_to_the_top_eV": -0.17, "rev-vdW-DF2_prefactor_over_the_top_at_300_°C_per_s": "6.6e+11", "log10_rate_constant_per_s": {"rev-vdW-DF2": [-1.8, 0.6, 2.3], "r²SCAN+rVV10": [-1.4, 0.9, 2.6], "optB88-vdW": [-2.4, 0.1, 1.9], "RPBE": [-4.0, -1.2, 0.8], "range": [2.6, 2.1, 1.8], "range_without_RPBE": [1.0, 0.8, 0.7]}}, "backward": {"rev-vdW-DF2_zero_point_change_to_the_top_eV": -0.01, "rev-vdW-DF2_prefactor_over_the_top_at_300_°C_per_s": "9.6e+12", "log10_rate_constant_per_s": {"rev-vdW-DF2": [0.9, 3.0, 4.5], "r²SCAN+rVV10": [2.2, 4.1, 5.5], "optB88-vdW": [-0.6, 1.8, 3.5], "RPBE": [0.5, 2.7, 4.2], "range": [2.8, 2.3, 2.0], "range_without_RPBE": [2.8, 2.3, 2.0]}}, "from_the_gas": {"about": "Of an ideal gas that is trapped at every collision, and then either leaves or takes this step, on 15 sites a nm².", "collisions_per_site_and_s_at_10_Pa": [11000.0, 9600.0, 8900.0], "log10_chance_per_collision": {"rev-vdW-DF2": [-13.8, -11.9, -10.5], "r²SCAN+rVV10": [-13.5, -11.7, -10.3], "optB88-vdW": [-13.6, -11.7, -10.4], "RPBE": [-21.4, -18.2, -15.9], "range": [7.9, 6.5, 5.6], "range_without_RPBE": [0.3, 0.2, 0.2]}}}, "in_rev-vdW-DF2": {"apart": {"CH3CH2CH2CH3*": "no bond to the slab", "CH3CH2CH2CH2*": "C to 1 Al", "H*": "H to 1 Al"}, "along_the_path": {"before": {"eV_against_the_top_on_the_structures_mesh": -1.45, "parting_C1–H3_Å": 1.1, "bonded": "no bond to the slab"}, "top": {"eV_against_the_top_on_the_structures_mesh": 0.0, "parting_C1–H3_Å": 1.5, "bonded": "C to 1 Al; H to 1 Al"}, "after": {"eV_against_the_top_on_the_structures_mesh": -1.21, "parting_C1–H3_Å": 2.53, "bonded": "C to 1 Al; H to 2 Al"}}, "at_the_top": {"bonds_to_the_slab_Å": {"C1–Al(s)": [2.25], "H3–Al(s)": [1.74]}, "own_bonds_Å": {"C1–C5": 1.53, "C5–C8": 1.53, "C8–C11": 1.53}, "bader_charge_e": -0.9, "bader_charges_e": {"C1": -0.41, "C5": 0.05, "C8": 0.05, "C11": 0.02}, "work_function_eV": {"clean": 4.06, "with_it": 3.83}, "largest_move_of_a_slab_atom_Å": 0.38, "wavenumbers_cm-1": "1333i 19 44 60 88 130 169 237 261 319 436 655 703 785 851 864 977 1006 1043 1048 1102 1153 1221 1269 1276 1332 1360 1363 1417 1430 1444 1451 1492 2775 2871 2881 2925 2929 2942 2977 2988 3004", "structure_Å": "C1 0.00 0.00 2.42; H2 -0.97 0.28 2.86; H3 -0.75 -0.74 1.36; H4 0.62 0.92 2.43; C5 0.70 -1.16 3.12; H6 0.21 -1.37 4.09; H7 0.56 -2.09 2.53; C8 2.19 -0.94 3.34; H9 2.34 -0.08 4.01; H10 2.66 -0.67 2.38; C11 2.90 -2.17 3.91; H12 2.46 -2.47 4.88; H13 2.80 -3.03 3.23; H14 3.97 -1.99 4.07; Al(s) 0.20 0.13 0.18"}}, "notes": ["In RPBE the reactant lies above the free molecule at this structure, so that method's rates here mean little.", "No barrier was sought between the gas and its adsorbed state."], "run_times": ["a search for a fragment's poses with the learned potential PET-MAD (102 atoms): 407 s on 16 vCPUs (AMD EPYC).", "a search for a step's saddles with the learned potential PET-MAD (102 atoms): 1,179 s on 16 vCPUs (AMD EPYC).", "rev-vdW-DF2 search for a saddle and its ends in our DFT code, with the learned potential PET-MAD choosing the steps, 2 runs (102 atoms): 878 to 1,641 s each on 16 vCPUs (AMD EPYC).", "rev-vdW-DF2 relaxation of a slab in our DFT code (88 atoms): 45 s on 16 vCPUs (AMD EPYC).", "rev-vdW-DF2 single point on a slab in our DFT code, with a search for lower electronic states, 3 runs (88 to 102 atoms): 40 to 343 s each on 16 vCPUs (AMD EPYC).", "r²SCAN+rVV10 single point on a slab in our DFT code, with a search for lower electronic states, 2 runs (88 to 102 atoms): 124 to 179 s each on 16 vCPUs (AMD EPYC).", "optB88-vdW single point on a slab in our DFT code, with a search for lower electronic states, 2 runs (88 to 102 atoms): 56 to 70 s each on 16 vCPUs (AMD EPYC).", "RPBE single point on a slab in our DFT code, with a search for lower electronic states, 2 runs (88 to 102 atoms): 32 to 44 s each on 16 vCPUs (AMD EPYC).", "searches for saddles and their ends with a learned potential, and not DFT (102 atoms): 22 s on one shared H100.", "rev-vdW-DF2 force constants of an adsorbate by finite differences in our DFT code, 3 runs (102 atoms): 769 to 1,093 s each on 16 vCPUs (AMD EPYC)."]}